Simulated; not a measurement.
{"formula": "NaLuS2", "space_group": "R-3m", "property": "the gap in a hybrid made for molecules, with unscreened exchange at long range", "method": {"name": "a long-range corrected hybrid, starting from the crystal as relaxed in r²SCAN", "program": "dft", "settings": {"hybrid": "LC-wPBE"}, "run_in": "LC-ωPBE", "as_run": ["The DFT code calculated the crystal as relaxed in r²SCAN, with no atom moved, in LC-ωPBE, which has no exact exchange at short range and 100% at long range, on PBE."], "in_general": "CAM-B3LYP (Yanai et al., 2004) and LC-ωPBE (Vydrov and Scuseria, 2006) lack a crystal's screening. Spin–orbit coupling and zero-point motion are left out. Allowing for those, in our tests CAM-B3LYP's gaps were 1 to 3 eV too wide in semiconductors and main-group oxides, and LC-ωPBE's 4 to 5, reaching 5 and 7 with partly filled d shells. CAM-B3LYP was within about 1 eV in alkali halides and alkaline-earth fluorides. The DFT code gives the levels and the moments. Our own scripts find the band edges, taking levels between the k-mesh's points from a like hybrid of shorter range."}, "notes": ["The DFT code calculated the crystal as relaxed in r²SCAN, with no atom moved, in LC-ωPBE, which has no exact exchange at short range and 100% at long range, on PBE."], "values": {"band_gap_by_LC-ωPBE_in_eV": 8.07}, "structure": {"cell": {"a": 3.886, "c": 19.825}, "sites": [["Na", "3a", 0, 0, 0], ["Lu", "3b", 0, 0, 0.5], ["S", "6c", 0, 0, 0.2414]], "relaxed_in": "r²SCAN", "starting_structure": "a measured one from the Crystallography Open Database"}, "notes_on_the_results": {"notes": ["Band gap (LC-ωPBE): 8.07 eV, indirect, from Γ to the zone-boundary point k = (0, 0.5, 1). The least direct gap is 9.42 eV, at the zone-boundary point k = (0, 0.5, 1). r²SCAN's own gap is 2.68 eV, and its least direct gap is 3.67 eV. Here k is in the reciprocal axes of the conventional cell."]}, "run_times": {"this_calculation": ["LC-ωPBE single point (4 atoms, 108 k-points): 17 s on 16 vCPUs (AMD EPYC).", "The DFT code, double-range-separated hybrid single point with band energies (4 atoms, 108 k-points, bands at 2 k-points): 12 s on 16 vCPUs (AMD EPYC).", "Together these used 7.7 vCPU-minutes."]}}